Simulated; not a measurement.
{"formula": "Ba2SrSeO6", "space_group": "Fm-3m", "property": "Bader charges", "method": {"name": "r²SCAN, with Bader's analysis of the density", "program": "our DFT code", "known_error": "In our tests on over 100 crystals, our DFT code's and VASP's mean charges of an element differed by 0.01 e in the median, and by about 0.3 e at most, in perchlorates, where our DFT code's match a calculation with all the electrons."}, "notes": ["A Bader charge is not an oxidation state: in a salt it's usually smaller, and in an alloy it also counts how the atoms share the space.", "Our own script averages the atoms' charges, and gives any maximum of the density on a bond between two like atoms of a non-metal or metalloid to those atoms.", "The remaining notes are on the crystal's structure and ground state.", "The gap in r²SCAN is typically 20 to 30% too narrow, by our tests."], "values": {"mean_charges_e": {"Ba": 1.59, "Sr": 1.58, "Se": 2.9, "O": -1.28}, "mean_basin_volumes_Å3": {"Ba": 23.1, "Sr": 14.7, "Se": 6.2, "O": 13.3}}, "structure": {"cell": {"a": 8.379}, "sites": [["Ba", "8c", 0.25, 0.25, 0.25], ["Sr", "4a", 0, 0, 0], ["Se", "4b", 0.5, 0.5, 0.5], ["O", "24e", 0.2838, 0, 0]], "relaxed_in": "r²SCAN", "starting_structure": "a calculated one from the Materials Project"}, "ground_state": {"method": "r²SCAN", "program": "our DFT code", "energy_above_hull_meV_per_atom": 0, "magnetic_order": "none"}, "run_times": {"this_property": ["Our DFT code, r²SCAN single point with Bader charges (10 atoms, 7×7×7 k-mesh): 6 s on 4 vCPUs (AMD EPYC)."]}}